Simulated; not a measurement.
{"formula": "SrNb3O7N", "space_group": "Cm", "property": "band gap", "method": {"name": "HSE06, without phonons or spin–orbit coupling, but for the values that name the coupling", "program": "dft", "known_error": "In our tests on 25 oxides of early transition metals to which it gave 2 to 4 eV, HSE06 missed the measured gap, mostly an edge of absorption, by 0.4 eV on average, and was usually too wide."}, "notes": ["Coordinates of k are in the reciprocal axes of the conventional cell."], "structure": {"cell": {"a": 20.502, "b": 3.795, "c": 8.864, "beta": 90.62}, "sites": [["Sr", "2a", 0, 0, 0], ["Sr", "2a", 0.0377, 0, 0.4945], ["Nb", "2a", 0.2525, 0, 0.9746], ["Nb", "2a", 0.3844, 0, 0.2905], ["Nb", "2a", 0.3932, 0, 0.6851], ["Nb", "2a", 0.6422, 0, 0.8094], ["Nb", "2a", 0.6436, 0, 0.1831], ["Nb", "2a", 0.7778, 0, 0.4981], ["O", "2a", 0.1708, 0, 0.16], ["O", "2a", 0.3107, 0, 0.4957], ["O", "2a", 0.3162, 0, 0.1519], ["O", "2a", 0.317, 0, 0.8349], ["O", "2a", 0.4443, 0, 0.5023], ["O", "2a", 0.4545, 0, 0.1692], ["O", "2a", 0.4561, 0, 0.8273], ["O", "2a", 0.5789, 0, 0.6641], ["O", "2a", 0.5818, 0, 0.3284], ["O", "2a", 0.7223, 0, 0.6509], ["O", "2a", 0.7247, 0, 0.3379], ["O", "2a", 0.7321, 0, 0.0078], ["O", "2a", 0.8698, 0, 0.6581], ["O", "2a", 0.8715, 0, 0.3429], ["N", "2a", 0.174, 0, 0.8381], ["N", "2a", 0.5917, 0, 0.9992]], "relaxed_in": "r²SCAN", "starting_structure": "a calculated one from the Alexandria database"}, "values": {"band_gap_eV": 2.74, "gap_type": "indirect", "valence_top_at": "zone-boundary point k = (0.5, 0.5, −0.5)", "conduction_bottom_at": "Γ", "least_direct_gap_eV": 3.0, "least_direct_gap_at": "zone-boundary point k = (1, 0, −0.5)", "band_gap_with_spin_orbit_eV": 2.73}, "ground_state": {"method": "r²SCAN", "program": "dft", "energy_above_hull_meV_per_atom": 104, "band_gap_eV": 1.98, "magnetic_order": "none"}, "notes_on_the_results": {"notes": ["The gap with spin–orbit coupling is HSE06's, less the 0.01 eV that the coupling takes from the gap in r²SCAN on this structure."]}, "run_times": {"this_property": ["HSE06 single point with band energies (24 atoms, 36 k-points, bands at 4 k-points): 53 s on 16 vCPUs (AMD EPYC).", "r²SCAN+SOC single point with band energies (24 atoms, 36 k-points, with a search for the band edges over many further k-points): 1.7 min on 16 vCPUs (AMD EPYC).", "Together these used 41 vCPU-minutes.", "Of these, the runs added for a study of the band edges with spin–orbit coupling (methods run: r²SCAN+SOC) used 27 vCPU-minutes.", "A calculation may also rest on runs that weren't added for it."]}}